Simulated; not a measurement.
{"material": "amorphous SiO₂/largely crystalline HfO₂ with an oxide layer of 50% In and 50% Nb", "family": "dipole layers between amorphous silica and largely crystalline hafnia", "design": {"dopant": "Nb", "codopant": "In", "share": 50}, "added_cations_1e14_per_cm2": {"In": 3.63, "Nb": 3.63}, "method": "Learned potentials made this structure. NEP89 quenched the two films, and PET-MAD relaxed them, and then, with every mass set to 25 u, melted the middle of the stack at 5000 K, held it at 3200 K for 4.5 ps, cooled it to 1400 K in 9 ps and then to 100 K, and relaxed it. r²SCAN at 500 eV (PAW, Γ point, dipole correction) then relaxed it for up to 12 steps, towards 0.12 eV/Å. Atoms tagged 0 stayed where the potentials put them, and those tagged 2 moved as one body. The undoped stacks' and crystalline oxides' values were calculated beforehand in the DFT code, with the same PAW files. A threshold shift is the vacuum step of a blank, which is the same stack with a layer of HfO₂, less this stack's.", "check_against_measurements": "This method missed its check: for six elements, differences between mean shifts were 0.32 V off, where 0.25 was allowed and predicting no change gives 0.44. That supports a large change's direction, and not its size. The other quantities are unchecked. No measured shift was compared for In. No measured shift was compared for Nb.", "limits": "There is no silicon channel, gate metal or fixed charge, and the layer was put at the interface by hand. The potentials have no explicit long-range electrostatics. PET-MAD's energies favour large dipoles more than r²SCAN's do, so it probably exaggerates differences between layers. The slab's free faces can set its gap. The melt's height is fixed by an assumed volume for each oxide, which the added thickness mostly repeats.", "note": "This is one small glass. Its step scatters from glass to glass by 0.6 to 1.2 V, depending on the layer, so only the mean of many is a prediction. A state's shares are as the DFT code divides it among the atoms, and another division would give other shares.", "zero_of_the_shifts": "The blank only adds HfO₂ to HfO₂, which should shift nothing, yet its vacuum step lies 0.26 ± 0.05 V from that of the stack with no layer, for an unknown cause. So the zero of these shifts is unsure by about that much, and those from the blank were mostly more negative than the measured ones. This layer's mean shift is negative from the blank and positive from the stack with no layer, so the calculation doesn't show which way it moves a threshold.", "threshold_shift_of_all_cells_V": {"mean": -0.036, "standard_error": 0.068, "cells": 126, "mean_from_the_stack_with_no_layer": 0.229}, "r2SCAN": {"vacuum_step_hafnia_less_silica_eV": -1.029, "slab_gap_eV": 3.15, "highest_filled_state_shares": {"O": 0.95, "Si": 0.01, "Hf": 0.04, "In": 0.0, "Nb": 0.01}, "lowest_empty_state_shares": {"O": 0.49, "Si": 0.03, "Hf": 0.01, "In": 0.34, "Nb": 0.13}, "threshold_shift_V": 0.255, "largest_force_left_eV_per_angstrom": 0.073, "dopants": {"In": {"effective_coordination_number": 4.33, "oxygen_bond_angstrom": 2.083, "share_of_its_oxygens_on_Si": 0.53, "share_of_its_oxygens_on_Hf": 0.4}, "Nb": {"effective_coordination_number": 4.87, "oxygen_bond_angstrom": 1.926, "share_of_its_oxygens_on_Si": 0.1, "share_of_its_oxygens_on_Hf": 0.7}}, "Si_O_Si_bridges": 43, "oxygens_on_one_Si": 10, "O_O_bonds": 0}, "structure_from_the_learned_potentials": {"cell_angstrom": [10.5, 10.5, 30.0], "elements": "O O O O O O Si O O O O Si O Si O O O O O O Si Si O O O Si O O Si Si O O Si O O O Si Si O O O Si O Si O Si O O O O O Si Si Si O O Si Si O Si O Si O Si O O O Si O O O Si O O O Hf O O O Hf Hf Hf O O O Hf Hf O O O O O O O O O O O Hf O O Hf O Hf O Hf O O Hf Hf O O Hf O O Hf Hf Hf O O O O O Hf Hf Hf O O O O O O Hf O O O Hf Hf O O Hf Hf O O O In O O Nb O O In O O O Nb Nb O O O O Nb O O O O In In", "tags": "100011010110110101000100011010111101001101001011100110001101101100100010121122221211212212122221111112212112212121122112222121111212211211122212111111111111111111111111", "positions_angstrom": [[0.177, 5.386, 13.452], [0.661, 9.747, 8.473], [6.392, 0.08, 6.208], [7.056, 6.276, 8.098], [9.228, 1.73, 12.029], [6.618, 4.377, 10.004], [3.548, 4.322, 8.72], [1.098, 1.751, 12.923], [1.014, 5.761, 5.85], [1.659, 9.089, 10.802], [6.793, 7.534, 13.361], [2.032, 4.522, 6.149], [4.63, 6.612, 12.03], [7.462, 8.961, 9.996], [0.21, 8.219, 6.355], [8.598, 2.011, 9.684], [8.786, 9.761, 7.198], [3.602, 5.412, 9.895], [6.623, 9.384, 8.623], [3.448, 2.837, 9.367], [7.683, 5.137, 9.029], [5.629, 7.854, 12.299], [4.848, 4.446, 7.751], [6.923, 8.059, 6.273], [3.56, 4.6, 5.497], [9.861, 6.797, 9.727], [4.772, 4.002, 11.823], [0.083, 6.417, 8.262], [1.533, 10.288, 9.764], [8.781, 2.547, 8.222], [8.938, 8.176, 9.768], [2.405, 5.253, 12.19], [0.632, 0.606, 14.006], [0.036, 9.768, 13.342], [0.452, 0.403, 6.095], [0.41, 3.713, 11.296], [10.4, 6.648, 6.652], [6.131, 1.59, 6.776], [0.394, 6.526, 11.075], [6.5, 5.853, 15.422], [1.228, 3.154, 5.7], [0.806, 5.122, 11.99], [7.602, 1.926, 7.335], [0.953, 1.858, 6.661], [8.89, 6.695, 14.719], [5.069, 4.354, 6.144], [8.766, 5.684, 10.085], [6.39, 8.144, 10.892], [6.616, 2.1, 11.398], [2.431, 1.623, 7.271], [10.278, 2.245, 7.715], [0.27, 2.085, 11.594], [8.012, 1.368, 11.028], [3.51, 1.493, 8.463], [5.62, 2.829, 5.824], [5.017, 1.381, 7.929], [7.316, 7.143, 14.856], [6.348, 3.717, 11.484], [8.871, 6.285, 6.165], [3.87, 5.309, 11.492], [0.817, 1.155, 10.368], [7.275, 6.494, 6.506], [7.29, 4.304, 12.64], [10.031, 5.551, 14.96], [2.263, 4.556, 7.761], [8.531, 4.134, 8.091], [7.813, 10.291, 10.843], [10.399, 9.663, 7.028], [6.222, 5.468, 5.752], [3.064, 0.186, 9.272], [10.063, 1.22, 15.046], [7.186, 9.444, 7.087], [9.22, 1.66, 18.597], [4.046, 10.232, 24.49], [2.333, 7.965, 14.249], [9.325, 8.144, 20.36], [9.282, 2.586, 22.489], [7.542, 7.792, 24.445], [7.548, 10.235, 24.493], [5.793, 3.833, 24.073], [5.827, 2.768, 20.372], [7.544, 1.175, 22.968], [9.378, 9.614, 18.854], [7.566, 4.032, 20.806], [4.043, 2.539, 24.44], [0.548, 0.273, 19.159], [4.048, 6.419, 22.967], [9.295, 0.055, 22.679], [6.089, 6.744, 18.835], [4.042, 4.982, 24.498], [2.281, 9.689, 18.878], [2.288, 2.579, 22.488], [0.548, 4.979, 24.503], [9.29, 7.833, 22.487], [5.797, 0.056, 22.676], [3.883, 6.549, 17.399], [1.528, 2.912, 15.705], [3.685, 3.848, 17.568], [2.142, 3.293, 20.513], [7.524, 6.668, 20.9], [3.99, 9.156, 20.579], [5.797, 9.084, 24.065], [5.791, 2.583, 22.485], [10.167, 2.426, 16.611], [7.543, 4.984, 24.502], [9.252, 2.841, 20.32], [0.933, 1.013, 17.319], [0.538, 2.537, 24.443], [9.292, 3.834, 24.077], [5.71, 8.11, 20.389], [5.796, 5.304, 22.683], [1.394, 7.259, 18.429], [7.545, 6.422, 22.973], [7.481, 9.188, 20.454], [5.854, 1.514, 18.697], [2.299, 9.081, 24.066], [0.549, 6.416, 22.97], [7.609, 0.171, 18.993], [3.874, 1.057, 17.16], [2.304, 7.828, 22.481], [7.537, 2.541, 24.446], [4.052, 7.79, 24.438], [9.296, 5.307, 22.69], [2.152, 8.062, 20.231], [4.045, 1.17, 22.965], [0.377, 5.482, 18.933], [0.482, 6.724, 20.779], [7.589, 1.424, 20.715], [0.404, 1.538, 20.777], [0.553, 7.787, 24.437], [4.385, 1.282, 20.869], [2.296, 5.301, 22.68], [9.296, 9.086, 24.07], [5.638, 9.424, 18.613], [6.069, 4.27, 18.856], [0.546, 10.228, 24.496], [4.257, 5.318, 18.966], [4.008, 0.23, 19.215], [4.121, 6.658, 20.661], [2.293, 0.053, 22.677], [0.544, 1.169, 22.97], [2.294, 3.833, 24.073], [9.074, 6.721, 18.909], [5.798, 7.832, 22.481], [6.294, 2.765, 15.743], [2.171, 7.253, 16.418], [4.138, 3.847, 20.555], [5.146, 0.233, 15.019], [7.573, 5.41, 19.415], [2.189, 0.209, 14.542], [7.36, 0.392, 16.945], [7.266, 4.147, 14.633], [7.017, 8.332, 15.888], [8.977, 4.293, 18.722], [0.566, 9.247, 20.674], [2.49, 2.52, 17.216], [3.676, 9.595, 14.492], [0.842, 3.587, 17.992], [0.278, 4.14, 20.616], [0.575, 5.967, 16.11], [2.471, 1.809, 19.21], [5.788, 1.219, 16.528], [2.301, 5.081, 19.506], [9.274, 4.136, 15.42], [4.629, 9.019, 12.903], [3.748, 8.781, 16.164], [5.484, 7.836, 17.07], [1.162, 8.293, 12.566]]}, "structure_after_r2SCAN": {"cell_angstrom": [10.5, 10.5, 30.0], "elements": "O O O O O O Si O O O O Si O Si O O O O O O Si Si O O O Si O O Si Si O O Si O O O Si Si O O O Si O Si O Si O O O O O Si Si Si O O Si Si O Si O Si O Si O O O Si O O O Si O O O Hf O O O Hf Hf Hf O O O Hf Hf O O O O O O O O O O O Hf O O Hf O Hf O Hf O O Hf Hf O O Hf O O Hf Hf Hf O O O O O Hf Hf Hf O O O O O O Hf O O O Hf Hf O O Hf Hf O O O In O O Nb O O In O O O Nb Nb O O O O Nb O O O O In In", "tags": "100011010110110101000100011010111101001101001011100110001101101100100010121122221211212212122221111112212112212121122112222121111212211211122212111111111111111111111111", "positions_angstrom": [[0.322, 5.335, 13.397], [0.661, 9.747, 8.473], [6.392, 0.08, 6.208], [7.056, 6.276, 8.098], [9.29, 1.725, 12.008], [6.619, 4.338, 9.963], [3.548, 4.322, 8.72], [1.203, 1.723, 12.806], [1.014, 5.761, 5.85], [1.697, 9.078, 10.781], [7.016, 7.535, 13.196], [2.032, 4.522, 6.149], [4.819, 6.47, 12.047], [7.506, 8.952, 9.961], [0.21, 8.219, 6.355], [8.614, 1.993, 9.678], [8.786, 9.761, 7.198], [3.676, 5.418, 9.88], [6.623, 9.384, 8.623], [3.448, 2.837, 9.367], [7.683, 5.137, 9.029], [5.766, 7.764, 12.205], [4.848, 4.446, 7.751], [6.923, 8.059, 6.273], [3.56, 4.6, 5.497], [9.869, 6.789, 9.717], [4.798, 3.903, 11.785], [0.083, 6.417, 8.262], [1.542, 10.275, 9.748], [8.781, 2.547, 8.222], [8.982, 8.184, 9.724], [2.482, 5.238, 12.125], [0.723, 0.586, 13.89], [0.066, 9.752, 13.274], [0.452, 0.403, 6.095], [0.46, 3.706, 11.215], [10.4, 6.648, 6.652], [6.131, 1.59, 6.776], [0.425, 6.501, 11.033], [6.746, 6.025, 15.345], [1.228, 3.154, 5.7], [0.89, 5.098, 11.914], [7.602, 1.926, 7.335], [0.953, 1.858, 6.661], [9.15, 6.756, 14.594], [5.069, 4.354, 6.144], [8.754, 5.702, 10.087], [6.452, 8.052, 10.775], [6.675, 2.075, 11.424], [2.431, 1.623, 7.271], [10.278, 2.245, 7.715], [0.318, 2.082, 11.526], [8.061, 1.343, 11.031], [3.51, 1.493, 8.463], [5.62, 2.829, 5.824], [5.017, 1.381, 7.929], [7.602, 7.266, 14.688], [6.383, 3.684, 11.448], [8.871, 6.285, 6.165], [3.959, 5.251, 11.469], [0.811, 1.149, 10.294], [7.275, 6.494, 6.506], [7.332, 4.371, 12.537], [10.179, 5.518, 14.885], [2.263, 4.556, 7.761], [8.531, 4.134, 8.091], [7.848, 10.264, 10.841], [10.399, 9.663, 7.028], [6.222, 5.468, 5.752], [3.064, 0.186, 9.272], [10.142, 1.253, 14.882], [7.186, 9.444, 7.087], [9.445, 1.619, 18.261], [4.283, 10.208, 24.087], [2.439, 7.926, 14.115], [9.572, 8.118, 19.968], [9.519, 2.562, 22.086], [7.779, 7.768, 24.042], [7.785, 10.211, 24.09], [6.03, 3.809, 23.67], [6.036, 2.743, 19.983], [7.782, 1.151, 22.565], [9.614, 9.59, 18.476], [7.801, 4.013, 20.411], [4.281, 2.515, 24.037], [0.803, 0.236, 18.8], [4.285, 6.395, 22.564], [9.532, 0.031, 22.276], [6.326, 6.706, 18.456], [4.28, 4.958, 24.095], [2.52, 9.651, 18.5], [2.525, 2.555, 22.085], [0.786, 4.955, 24.1], [9.527, 7.809, 22.084], [6.034, 0.032, 22.273], [4.097, 6.508, 17.015], [1.625, 2.989, 15.447], [3.865, 3.782, 17.228], [2.319, 3.274, 20.081], [7.766, 6.633, 20.497], [4.24, 9.128, 20.194], [6.035, 9.06, 23.662], [6.028, 2.559, 22.082], [10.296, 2.444, 16.435], [7.78, 4.96, 24.099], [9.492, 2.836, 19.954], [1.146, 0.982, 16.966], [0.776, 2.513, 24.04], [9.529, 3.81, 23.674], [5.957, 8.08, 20.007], [6.034, 5.28, 22.28], [1.609, 7.29, 18.087], [7.782, 6.398, 22.57], [7.724, 9.155, 20.074], [6.047, 1.488, 18.317], [2.536, 9.057, 23.663], [0.786, 6.392, 22.567], [7.836, 0.136, 18.617], [4.078, 0.987, 16.773], [2.541, 7.804, 22.078], [7.775, 2.517, 24.043], [4.289, 7.766, 24.035], [9.534, 5.283, 22.288], [2.401, 8.047, 19.874], [4.282, 1.146, 22.562], [0.604, 5.477, 18.517], [0.714, 6.72, 20.381], [7.811, 1.4, 20.319], [0.66, 1.546, 20.387], [0.791, 7.763, 24.034], [4.634, 1.243, 20.483], [2.534, 5.277, 22.277], [9.533, 9.062, 23.668], [5.91, 9.409, 18.241], [6.292, 4.232, 18.468], [0.784, 10.204, 24.093], [4.465, 5.276, 18.58], [4.246, 0.196, 18.839], [4.361, 6.63, 20.271], [2.53, 0.029, 22.274], [0.781, 1.145, 22.567], [2.532, 3.809, 23.67], [9.298, 6.686, 18.522], [6.035, 7.808, 22.078], [6.287, 2.884, 15.505], [2.36, 7.255, 16.134], [4.335, 3.8, 20.143], [5.336, 0.325, 14.599], [7.805, 5.372, 19.018], [2.283, 0.17, 14.386], [7.608, 0.521, 16.564], [7.354, 4.262, 14.522], [7.311, 8.49, 15.663], [9.195, 4.237, 18.281], [0.807, 9.238, 20.308], [2.68, 2.448, 16.847], [3.863, 9.665, 14.289], [1.092, 3.452, 17.827], [0.47, 4.164, 20.26], [0.713, 5.849, 16.081], [2.727, 1.735, 18.838], [5.982, 1.244, 16.178], [2.514, 5.098, 19.126], [9.342, 4.152, 15.29], [4.743, 8.919, 12.749], [4.046, 8.807, 15.889], [5.734, 7.786, 16.722], [1.185, 8.262, 12.526]]}, "run_times": ["melt and quench of 2 cells with the learned potential PET-MAD, 64 runs (168 atoms): 4,223 to 6,777 s each on 4 vCPUs (AMD EPYC).", "r²SCAN relaxation, 127 runs (168 atoms): 143 to 1,041 s each on 16 vCPUs (AMD EPYC, Intel Xeon).", "HSE06 single point, 4 runs (168 atoms): 606 to 761 s each on 16 vCPUs (AMD EPYC, Intel Xeon)."]}